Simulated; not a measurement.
{"formula": "AgCuIn2S4", "space_group": "I-42m", "property": "point defect", "of": {"defect": "Mg on In's site"}, "method": {"name": "HSE06 supercell at one k-point, with the atoms held where r²SCAN left them after a search in PBEsol, and corrected for its size", "program": "VASP 6.6.1, with our DFT code for the band gap and the permittivities, and pydefect 0.10.1 for the correction"}, "notes": ["Charges from +1 to −1 were calculated, in a supercell of 48 atoms whose images lie 10.6 Å apart. There, at one mean-value k-point, away from Γ, VASP relaxed eight defect structures with PBEsol, and then, with r²SCAN, the best at each charge that the defect held. A relaxation stops, often at its first step in the second functional, once it is predicted to gain under 4 meV more in the first or 8 meV in the second, and that gain is counted. One that runs out of steps may have up to 50 meV left. The size correction (after Kumagai and Oba) uses a static permittivity of 9.9 to 11.2 by axis, from our DFT code's perturbation theory with r²SCAN. That functional gives this crystal a direct gap of only 0.31 eV, so the permittivity is a rough one, from a coarse k-mesh that avoids the points of high symmetry.", "Only the nearest neighbours are listed, so longer bonds may be left out.", "The remaining notes are on the crystal's structure and ground state.", "r²SCAN puts Cu's and Ag's filled d levels too high, so such a compound's gap is typically 0.6 to 1.1 eV too narrow, and can close."], "caution": "Some of these results are doubtful; see the notes after them.", "structure": {"cell": {"a": 5.681, "c": 11.296}, "sites": [["Ag", "2a", 0, 0, 0], ["Cu", "2b", 0, 0, 0.5], ["In", "4d", 0, 0.5, 0.25], ["S", "8i", 0.2316, 0.2316, 0.3803]], "relaxed_in": "r²SCAN", "starting_structure": "a calculated one from the Alexandria database"}, "values": {"host_band_gap_eV": 1.08, "stable_charges": [0, -1], "transition_levels": [{"charges": "0/-1", "above_valence_band_eV": null, "below_conduction_band_eV": null}]}, "ground_state": {"method": "r²SCAN", "program": "our DFT code", "energy_above_hull_meV_per_atom": 6, "magnetic_order": "none"}, "notes_on_the_results": {"notes": ["VASP then ran HSE06 on two of the defect's structures and on the perfect cell, with the atoms held. Those are the states that were stable in r²SCAN or might become so, and the hybrid hasn't tested any other charge. The valence-band top is the perfect cell's highest level, moved by r²SCAN's step from its k-point to the true top, and the gap of 1.1 eV is HSE06's by our DFT code.", "A carrier is widely spread in the hybrid. In so small a cell its exchange with itself and the size correction then make its level too deep, so that isn't settled. In our tests such acceptors came out 0.15 to 0.35 eV deeper than measured.", "As the Fermi level rises through the gap, the defect's charge goes from 0 to −1. (0/−1) isn't settled, and came out 0.25 eV above the valence-band top and 0.84 eV below the conduction-band bottom. No positive state was found to be stable in the gap.", "Counting from the valence-band top, the study from r²SCAN's energies, in the same gap, has (0/−1) shallow, about 0.08 eV from the valence-band top by a hydrogen-like model.", "At a charge of −1, it has 4 S at 2.44 Å, where In had 4 S at 2.49 Å. At a charge of 0, with one unpaired electron and 45% of the atoms' spin on five Cu and two S, it has 4 S at 2.44 Å, where In had 4 S at 2.49 Å.", "At a charge of 0 a carrier has a wide orbital, which in so small a cell gains up to 0.12 eV too much by exchange with itself, so it may be bound that much less."], "on_the_method": {"known_error": "Only two deep acceptors' levels were checked, which were 0.06 and 0.13 eV deeper than measured."}}, "run_times": {"this_property": ["Our DFT code, r²SCAN single point (8 atoms, 75 k-points): 7 s on 4 vCPUs (AMD EPYC).", "Our DFT code, HSE06 single point (8 atoms, 75 k-points): 29 s on 16 vCPUs (AMD EPYC).", "Our DFT code, r²SCAN single point with band energies (8 atoms, 5×5×5 k-mesh, bands at 4 k-points): 8 s on 4 vCPUs (AMD EPYC).", "Our DFT code, r²SCAN DFPT permittivity and Born charges with their ground state (8 atoms, 75 k-points): 9.4 min on 4 vCPUs (AMD EPYC).", "Our DFT code, r²SCAN DFPT Γ-point phonons with their ground state (8 atoms, 75 k-points): 7.6 min on 16 vCPUs (AMD EPYC).", "pydefect, finite-size charge corrections, 8 runs: 2 to 4 s each on 4 vCPUs, summing to 22 s.", "Its runs, timed or not, include those on the perfect crystal, and the semilocal search for the defect's structures."]}}